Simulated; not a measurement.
{"formula": "Y7Ru2Te2", "space_group": "Imm2", "property": "surface energy and work function", "of": {"face": "(0 0 1)", "terminations": ["Te, with 2 Y (out of Y2Te) at 0.88 Å and 2 Y at 2.32 Å beneath it as cut", "Te (out of Y2Te), with 2 Y at 1.29 Å beneath it as cut"]}, "method": {"name": "r²SCAN on a slab", "program": "dft", "known_error": "In our r²SCAN tests on four faces of Fe and Ni, work functions were 0.25 to 1.0 eV too low, and Fe's mean surface energy matched measurement; other magnets' are untested."}, "notes": ["The slab was started in the crystal's magnetic order, and no other was tried at the face.", "The surface stress is rough: in our test on one face of a metal, it went from 0.8 to 1.9 N/m with the mesh and the thickness.", "The moments are sizes, for each element's outermost atoms, however deep those lie. Each is within a sphere whose radius is about 0.4 of its atom's shortest bond, so a change in that bond at the face changes the value by that alone.", "The cut isn't flat, but goes round some atoms.", "The slab's two sides differ, so its energy and stress are their means, and any pair of numbers is in the order of the terminations.", "The slab is bare and stoichiometric. A learned potential (PET-OMat) chose its cut and starting positions, from which r²SCAN relaxed it, with its middle held. A reconstruction may have been missed, and no other thickness was tried.", "The values leave out spin–orbit coupling.", "The remaining notes are on the crystal's structure and ground state.", "r²SCAN can give a metal moments that are too large, or that the real one lacks, and can choose the wrong order."], "values": {"mean_surface_energy_J_per_m2": 0.88, "work_function_eV": [3.34, 3.41], "mean_tensile_surface_stress_averaged_over_directions_N_per_m": 1.4, "outer_atoms_move_out_from_slab_middle_A": [{"Te": 0.0}, {"Te": -0.1}], "moment_within_spheres_of_topmost_atoms_μB": [{"Y": 0.09}, {"Y": 0.03}], "their_moment_within_spheres_in_the_crystal_μB": [{"Y": 0.02}, {"Y": 0.04}]}, "structure": {"cell": {"a": 3.98, "b": 15.972, "c": 9.331}, "sites": [["Y", "2a", 0, 0, 0], ["Y", "4d", 0, 0.1334, 0.4117], ["Y", "4d", 0, 0.3155, 0.621], ["Y", "4d", 0, 0.3493, 0.2565], ["Ru", "4d", 0, 0.2407, 0.9274], ["Te", "2a", 0, 0, 0.6627], ["Te", "2b", 0, 0.5, 0.7593]], "relaxed_in": "r²SCAN", "starting_structure": "a calculated one from the Open Quantum Materials Database", "slab": {"atoms": 33, "thickness_A": 14.0, "surface_cell": {"a": 3.98, "b": 15.97, "gamma": 90.0}}}, "ground_state": {"method": "r²SCAN", "program": "dft", "energy_above_hull_meV_per_atom": 2, "magnetic_order": "ferromagnetic"}, "notes_on_the_results": {"notes": ["The cut breaks 18.9 Y–Y (3.46 to 3.79 Å), 9.4 Y–Te (3.17 to 3.24 Å) and 6.3 Y–Ru (3.10 to 3.53 Å) bonds per nm², for the two new faces together.", "Another cut of this face gives 0.88 J/m², as the mean of its two sides."]}, "run_times": {"this_property": ["The learned potential PET-OMat, first guess at the structure, which DFT may not use (11 atoms): 7 s on 4 vCPUs (AMD EPYC).", "The learned potential PET-OMat, screening and relaxations of candidate slabs, 3 runs (at most 96 atoms): from 78 s (1 face) to 3.6 min (14 faces) on 16 vCPUs (AMD EPYC), summing to 6.9 min.", "r²SCAN relaxation in a fixed cell, 5 runs (spin-polarised, cell with vacuum): from 3.0 min to 6.4 min (both of those: 22 atoms, 40 k-points, 5 steps) on 16 vCPUs, summing to 23 min.", "r²SCAN relaxation in a fixed cell (22 atoms, 40 k-points, spin-polarised, cell with vacuum, 7 steps): 20 s on one H100 GPU.", "r²SCAN single point, 9 runs (spin-polarised): from 2.1 min (11 atoms, 784 k-points) to 7.3 min (22 atoms, 378 k-points) on 16 vCPUs, summing to 42 min.", "Together these used 19 vCPU-hours and 20 s of an H100.", "These runs were for 5 cuts of its faces together."]}}